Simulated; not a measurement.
{"property": "core-level binding energies and their shifts (XPS)", "surface": "bare Si(100), with buckled dimers (p(2×2))", "species": "Sn(NMe2)4 (tetrakis(dimethylamido)tin), adsorbed whole. 1 of its N is bonded to 1 Si of the surface.", "structure_from": "r²SCAN+rVV10 in our DFT code relaxed it, after a search with a learned potential. It's the lowest structure found in which the adsorbate stays whole, but the search also met a lower product of a reaction. In that functional it lies at -2.04 eV from the clean slab and the free adsorbate.", "series": ["Core levels after adsorption of the compounds M(NMe2)4 on bare Si(100), with buckled dimers (p(2×2)), changing the central atom M", "Core levels after adsorption of Sn(NMe2)4 on the bare (100) faces of group IV, changing the crystal", "Core levels after adsorption of Sn(NMe2)4 on Si(100), changing how the surface is ended"], "slab": "The slab was cut from the bulk crystal, with 7 atomic layers and an H-capped back. The lowest 2 layers and their H are held. Here its cell has 56 Si, 40 H, Sn, 8 C and 4 N in all, on 1.18 nm², which makes 0.85 of the added species per nm². The p(2×2) buckling stands in for the real face's closely related c(4×2).", "definition": "A binding energy is the energy that takes one electron out of that atom's core shell, with the other electrons relaxed and the nuclei held, as in the main line of an X-ray photoelectron spectrum (XPS). It counts from the clean face's vacuum level, with the substrate's own lines held where they are on the clean face, as spectra are aligned in practice. A measured spectrum counts from the sample's Fermi level, and so lies several eV lower, so it's the distances between the lines here, the substrate's included, that compare with one. A shift is this line less the other, so that a positive one is a higher binding energy. Its initial-state part is the change in the depth of the shell's Kohn–Sham level without a hole, and its final-state part is the rest, which is negative where the hole is better screened. Satellites, multiplets and vibrations are left out.", "method": "Plane-wave PAW DFT in VASP 6.6.1, in r²SCAN, HSE06 and PBEsol, all on that one structure, with a cutoff of 450 eV, real-space projectors, Gaussian smearing of 0.05 eV, a shifted 2×2 mesh, and the Coulomb kernel cut off across the vacuum. The PAW files are Si_GW, H, Sn_d, C and N_GW. Each energy is the difference of two self-consistent total energies, with and without the hole (ΔSCF). The hole is spherical and has no spin, and the rest of the core is frozen. The runs have no spin. The electron leaves the slab. Our own classical correction turns the thin slab, with a hole in every cell, into a thick solid with one hole. It treats the hole as a charge in a layered dielectric (after Komsa and Pasquarello, Phys. Rev. Lett. 110, 095505, 2013), whose permittivity is the slab's own answer to a field in r²SCAN. With a hole the bands' fillings are held, with few or no empty bands, so VASP's warnings of too few bands and of their order are expected. The energy is minimised until a step gains under 3 meV, or for at most 16 steps (twice, if those still gain over 30), in PBEsol from the ground state's orbitals, and then in each other functional from the last one's. That aims at the state which grows out of the ground state, though where the hole pulls an empty level down, electrons can drift into it. HSE06 took one point of that mesh, plus r²SCAN's change from there to the whole mesh. Charges are Bader's, from critic2, and count the hole's own. They're only a rough guide to a shift, since a hole makes its atom's basin swell, and the border between two atoms of one element moves easily. So a species' gain of Bader electrons overstates what the hole draws from the slab, most of all where its atom is bonded to the surface. A bond here is a distance within about 0.4 Å of the sum of two covalent radii.", "scale": "The calculation gives only differences, so each functional is made to match one measured line of each element, which no shift depends on: Sn 3d5/2 at 484.9 eV from the Fermi level in white tin (as given by the X-Ray Data Booklet), with HSE06 made to match r²SCAN on SnMe4 gas instead; N 1s at 405.52 eV in NH3 gas (as given by Jana and Herbert, 2023); C 1s at 290.84 eV in CH4 gas (as given by Wang and Chong, 2025); Si 2p3/2 at 107.1 eV in SiH4 gas (our estimate from the 107.3 eV that Ozaki et al., 2016 give for Si 2p, which we take for the doublet's centre). ", "known_errors": "Our lab check was on bare and ended faces of Si, Ge, diamond and SiC, small organic molecules on Si and Ge, and bare III–V faces. r²SCAN missed 31 measured shifts between two lines of one element in one sample by 0.12 eV on average, or 25% of their mean size (HSE06 by 0.12 eV and PBEsol by 0.14 eV), and by 0.6 at most, and had the right sign in 24 of the 25 of 0.2 eV or more. It missed 6 distances between lines of unlike elements by 0.17 eV on average, or 0.06% (HSE06 by 0.16 eV and PBEsol by 0.24 eV), and by 0.3 at most. In a change of those from one species or surface to another it missed by 0.23 eV, or 25% of the changes' mean size. That met our own marks. It had no case like this one, with such a species on this sort of substrate, so these values' errors may be larger. The scale of Sn is set in a metallic crystal, and carries over to other materials less well. On such scales r²SCAN's binding energies of gases were off from measurements by -0.1 to +0.1 eV for Sn, -1.2 to -0.3 eV for Ti, -1.1 to -0.3 eV for Cr, +0.3 to +0.4 eV for Fe and +0.2 to +0.9 eV for Co (at most 0.3%), and no other element was tested. A distance between such a line and another element's has that error too, and shifts between like compounds should be surer. On the molecules by which we chose the PAW files, r²SCAN's shifts differed on average from those of all-electron PySCF, whose whole core relaxes, by 0.03 eV for Sn (1%; 5 molecules; 0.17 eV in the final-state part alone), 0.04 eV for N (1%; 8 molecules; 0.02 eV in the final-state part alone), 0.05 eV for C (1%; 10 molecules; 0.03 eV in the final-state part alone) and 0.18 eV for Si (7%; 6 molecules; 0.11 eV in the final-state part alone). In tests on a few insulators and semiconductors, a line moved by 0.03 eV on average and 0.16 at most with the holes twice as far apart, at the same coverage (21 holes, in PBEsol); by 0.03 eV on average and 0.10 at most with a thicker slab (9 holes, in PBEsol); by 0.01 eV on average and 0.08 at most with a finer k-mesh (15 holes, in PBEsol); by 0.03 eV on average and 0.13 at most with a cutoff of 600 eV and exact projectors (9 holes, in r²SCAN). No shift of a surface species from a free molecule was checked against measurements, and such a one also has the error of the face's vacuum level. The lines are for this coverage, and include the field of the species in the other cells. In three PBEsol tests outside metals, a quarter of the coverage moved a line by 0.14 to 0.37 eV, or 14 to 27% of the species' change to the vacuum level. A line also depends on its structure: bonds 0.02 Å shorter moved one molecule's Hf 4f by 0.22 eV.", "substrate": {"about": "Its own lines are of a hole on one atom near the clean slab's middle, which is only 4 Å under its outermost atoms, moved by their initial-state shifts to the mean of that element's atoms there.", "binding_energy_eV": {"Si 2p3/2": {"r²SCAN": 104.24, "HSE06": 104.29, "PBEsol": 104.34}}, "standard_deviation_of_those_atoms'_levels_in_r²SCAN_eV": {"Si": 0.17}, "electronic_permittivity_in_the_slab's_middle_in_r²SCAN": 12.9, "change_of_the_vacuum_level_from_the_clean_face's_in_r²SCAN_eV": -1.14}, "lines": [{"line": "Sn 3d5/2", "atom": "Sn1", "which_is": "Sn in Sn(NMe2)4, bonded to 4 N", "atoms_like_it_with_itself": 1, "bond_lengths_ang": {"N": [2.04, 2.06, 2.06, 2.29]}, "height_over_the_clean_face's_outermost_heavy_atom_ang": 2.6, "doubt": "Its energy was slow to settle, probably as electrons drifted into a level that the hole pulls down. So every functional's value may include some or all of that transfer, and a measured line may be split, or lie higher. ", "binding_energy_eV": {"r²SCAN": 491.49, "HSE06": 491.69, "PBEsol": 491.25}, "shifts": [{"from": "free Sn(NMe2)4's Sn bonded to 4 N", "eV": {"r²SCAN": 0.01, "HSE06": 0.11, "PBEsol": -0.08}, "initial-state_part_in_r²SCAN_eV": 1.91, "final-state_part_in_r²SCAN_eV": -1.9}], "in_r²SCAN": {"bader_charge_without_and_with_the_hole_e": [1.91, 1.98], "species'_gain_of_bader_electrons_with_the_hole": 0.47, "correction_for_the_hole's_images_already_included_eV": 2.98}}, {"line": "N 1s", "atom": "N2", "which_is": "N in Sn(NMe2)4, bonded to 2 C and Sn, and to Si of the surface", "atoms_like_it_with_itself": 1, "bond_lengths_ang": {"C": [1.5, 1.5], "Sn": [2.29], "surface Si": [1.93]}, "height_over_the_clean_face's_outermost_heavy_atom_ang": 1.7, "binding_energy_eV": {"r²SCAN": 404.67, "HSE06": 404.78, "PBEsol": 404.7}, "shifts": [{"from": "free Sn(NMe2)4's N bonded to 2 C and Sn", "eV": {"r²SCAN": 1.29, "HSE06": 1.33, "PBEsol": 1.15}, "initial-state_part_in_r²SCAN_eV": 3.3, "final-state_part_in_r²SCAN_eV": -2.01}], "in_r²SCAN": {"bader_charge_without_and_with_the_hole_e": [-1.41, -1.28], "species'_gain_of_bader_electrons_with_the_hole": 0.26, "correction_for_the_hole's_images_already_included_eV": 2.93}}, {"line": "C 1s", "atom": "C3", "which_is": "C in Sn(NMe2)4, bonded to 3 H and N", "atoms_like_it_with_itself": 8, "bond_lengths_ang": {"H": [1.09, 1.1, 1.1], "N": [1.44]}, "height_over_the_clean_face's_outermost_heavy_atom_ang": 1.6, "binding_energy_eV": {"r²SCAN": 290.25, "HSE06": 290.27, "PBEsol": 290.15}, "shifts": [{"from": "free Sn(NMe2)4's C bonded to 3 H and N", "eV": {"r²SCAN": -0.72, "HSE06": -0.71, "PBEsol": -0.8}, "initial-state_part_in_r²SCAN_eV": 1.25, "final-state_part_in_r²SCAN_eV": -1.97}], "in_r²SCAN": {"bader_charge_without_and_with_the_hole_e": [0.36, -0.75], "species'_gain_of_bader_electrons_with_the_hole": 0.17, "range_of_the_like_atoms'_initial-state_shifts_from_this_one_eV": [-0.26, 0.33], "correction_for_the_hole's_images_already_included_eV": 2.87}}, {"line": "N 1s", "atom": "N4", "which_is": "N in Sn(NMe2)4, bonded to 2 C and Sn", "atoms_like_it_with_itself": 1, "bond_lengths_ang": {"C": [1.45, 1.45], "Sn": [2.04]}, "height_over_the_clean_face's_outermost_heavy_atom_ang": 4.6, "binding_energy_eV": {"r²SCAN": 403.18, "HSE06": 403.21, "PBEsol": 403.34}, "shifts": [{"from": "free Sn(NMe2)4's N bonded to 2 C and Sn", "eV": {"r²SCAN": -0.2, "HSE06": -0.23, "PBEsol": -0.2}, "initial-state_part_in_r²SCAN_eV": 1.04, "final-state_part_in_r²SCAN_eV": -1.24}], "in_r²SCAN": {"bader_charge_without_and_with_the_hole_e": [-1.31, -1.21], "species'_gain_of_bader_electrons_with_the_hole": 0.26, "correction_for_the_hole's_images_already_included_eV": 3.36}}, {"line": "N 1s", "atom": "N5", "which_is": "N in Sn(NMe2)4, bonded to 2 C and Sn", "atoms_like_it_with_itself": 2, "bond_lengths_ang": {"C": [1.44, 1.46], "Sn": [2.06]}, "height_over_the_clean_face's_outermost_heavy_atom_ang": 2.7, "binding_energy_eV": {"r²SCAN": 403.06, "HSE06": 403.16, "PBEsol": 403.15}, "shifts": [{"from": "free Sn(NMe2)4's N bonded to 2 C and Sn", "eV": {"r²SCAN": -0.32, "HSE06": -0.28, "PBEsol": -0.39}, "initial-state_part_in_r²SCAN_eV": 1.69, "final-state_part_in_r²SCAN_eV": -2.01}], "in_r²SCAN": {"bader_charge_without_and_with_the_hole_e": [-1.21, -1.18], "species'_gain_of_bader_electrons_with_the_hole": 0.36, "correction_for_the_hole's_images_already_included_eV": 2.97}}, {"line": "Si 2p3/2", "atom": "Si6", "which_is": "surface Si bonded to 3 Si, and to N of the species", "atoms_like_it_with_itself": 1, "bond_lengths_ang": {"Si": [2.39, 2.39, 2.48], "species N": [1.93]}, "height_over_the_clean_face's_outermost_heavy_atom_ang": -0.2, "binding_energy_eV": {"r²SCAN": 104.99, "HSE06": 105.08, "PBEsol": 105.01}, "shifts": [{"from": "the substrate's own line", "eV": {"r²SCAN": 0.74, "HSE06": 0.79, "PBEsol": 0.67}, "initial-state_part_in_r²SCAN_eV": 0.68, "final-state_part_in_r²SCAN_eV": 0.06}], "in_r²SCAN": {"bader_charge_without_and_with_the_hole_e": [0.38, -0.48], "correction_for_the_hole's_images_already_included_eV": 2.68}}], "agreement_of_the_functionals": {"shifts_whose_sign_they_agree_on": 5, "shifts_whose_sign_they_disagree_on": 0, "other_shifts_within_0.1_eV_of_zero_in_one_or_more": 1, "their_mean_span": "0.12 eV, or 22% of the shifts' mean size"}, "clean_face's_top_atoms'_binding_energies_in_r²SCAN_eV": ["Si bonded to 3 Si, 0.0 Å deep: 103.74", "Si bonded to 4 Si, 1.5 Å deep: 104.27", "Si bonded to 3 Si, 0.7 Å deep: 104.46"], "structure": {"about": "In Å, with z along the outward normal. The atoms with lines are numbered, and the rest of the species and the slab's nearest atoms follow.", "cell_ang": [[10.872, 0.0, 0.0], [0.0, 10.872, 0.0], [0.0, 0.0, 26.0]], "atoms": ["Sn1 0.00 0.00 0.00", "N2 1.48 -1.48 -0.93", "C3 1.57 2.44 -1.03", "N4 0.39 -0.39 1.97", "N5 -1.81 -0.97 0.12", "Si6 1.88 -1.88 -2.78", "C 0.21 2.79 0.89", "N 0.97 1.81 0.12", "H -0.59 3.26 0.30", "H 0.89 3.58 1.22", "H -0.22 2.32 1.78", "H 1.97 1.71 -1.74", "H 2.41 3.08 -0.71", "H 0.86 3.08 -1.58", "C 1.06 -2.76 -0.27", "C 2.76 -1.06 -0.27", "H 0.98 -2.59 0.80", "H 1.81 -3.53 -0.46", "H 0.10 -3.09 -0.67", "H 3.09 -0.10 -0.67", "H 2.59 -0.97 0.80", "H 3.53 -1.81 -0.46", "C -2.79 -0.21 0.89", "C -2.44 -1.58 -1.03", "H -3.58 -0.90 1.22", "H -2.32 0.21 1.78", "H -3.26 0.59 0.31", "H -3.09 -2.40 -0.71", "H -1.71 -1.98 -1.74", "H -3.08 -0.86 -1.58", "C 1.42 0.27 2.74", "C -0.26 -1.42 2.74", "H 1.94 1.01 2.14", "H 2.16 -0.46 3.12", "H 1.00 0.77 3.62", "H -1.01 -1.95 2.14", "H -0.77 -1.00 3.62", "H 0.46 -2.16 3.12", "Si 2.81 -0.04 -3.98", "Si 0.04 -2.81 -3.98", "Si 3.62 -3.62 -2.55", "Si 11.54 4.78 -3.40", "Si 6.09 -0.66 -3.40", "Si 4.57 0.93 -2.68", "Si 9.94 6.30 -2.67", "Si 8.14 0.18 -4.15", "Si 10.70 2.73 -4.15", "Si 9.12 1.75 -2.64", "Si 1.34 -4.03 -5.52", "Si 4.03 -1.34 -5.52"]}, "run_times": ["the ground state of a slab in VASP, in PBEsol and then r²SCAN, with its answer to a field (109 atoms): 505 s on 16 vCPUs (AMD EPYC).", "the ground state of a slab in VASP, in PBEsol and then r²SCAN and then HSE06 (109 atoms): 1,003 s on 16 vCPUs (AMD EPYC).", "a core hole of a slab in VASP, in PBEsol and then r²SCAN, 6 runs (109 atoms): 239 to 412 s each on 16 vCPUs (AMD EPYC).", "a core hole of a slab in VASP, in PBEsol and then r²SCAN and then HSE06, 6 runs (109 atoms): 463 to 924 s each on 16 vCPUs (AMD EPYC, Intel Xeon)."]}